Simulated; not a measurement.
{"formula": "Nb4Mn3Ru", "space_group": "Pmmm", "property": "orbital make-up of the electronic states", "method": {"name": "r²SCAN, with Löwdin's projections of the states", "program": "our DFT code", "known_error": "In our tests on 61 crystals, our DFT code and VASP agreed within 0.05 eV on a centre and 1 point on a share nine times in ten, but another choice of orbitals often changes a share by 10 to 60% of itself, and typically moves a centre by 0.1 eV, or by 0.3 for an early metal's d and 0.7 for a metal's p."}, "notes": ["Our DFT code projects the states on free atoms' orbitals, made orthogonal by Löwdin's method, and our own script averages over energy, so counts and shares are approximate.", "A shell's centre is the mean energy of the middle 80% of its filled states, over all its element's atoms, and its marks are the means around their 10% and 90% points. Its count includes its share of the bonds, so a formally empty shell has one too.", "Energies are from the Fermi level, and states are counted down to −12 eV, or −17 for Nb 4d. A shell may have gaps between its marks, so its centre is a mean and needn't be a level. Weight in a distant band can pull a mark far out, and the centre too.", "Densities of states are of both spins, and are converged to about 5%, except beside narrow peaks and in dips. Those at the Fermi level are averaged over about 0.1 eV, so beside a steep edge they take in its tail.", "The rest of the states lies in shells that aren't named, such as most elements' outer s, or in no orbital, as between the atoms. Most metals' empty p shells aren't projected on, so their neighbours' counts and shares take in part of that weight."], "structure": {"cell": {"a": 3.079, "b": 4.374, "c": 8.685}, "sites": [["Nb", "1a", 0, 0, 0], ["Nb", "1c", 0, 0, 0.5], ["Nb", "2r", 0, 0.5, 0.2402], ["Mn", "1f", 0.5, 0.5, 0], ["Mn", "2s", 0.5, 0, 0.2502], ["Ru", "1h", 0.5, 0.5, 0.5]], "relaxed_in": "r²SCAN", "starting_structure": "a calculated one from the Alexandria database"}, "values": {"filled_shells": {"Nb 4d": {"electrons_per_atom": 4.2, "centre_eV": -3.13, "lower_mark_eV": -4.9, "upper_mark_eV": -1.4}, "Mn 3d": {"electrons_per_atom": 5.9, "centre_eV": -2.14, "lower_mark_eV": -3.8, "upper_mark_eV": -1.0}, "Ru 4d": {"electrons_per_atom": 7.2, "centre_eV": -3.65, "lower_mark_eV": -5.1, "upper_mark_eV": -1.7}}, "states_at_the_fermi_level_per_eV_per_atom": 0.36, "mean_states_per_eV_per_atom_in_ranges_from_the_fermi_level": {"−1.5 to 0 eV": 0.64, "−0.3 to 0 eV": 0.31, "0 to 0.3 eV": 0.52, "0 to 1.5 eV": 1.6}, "shares_at_the_fermi_level_percent": {"Nb 4d": 43, "Mn 3d": 36, "Ru 4d": 10, "the rest": 11}, "states_at_the_fermi_level_per_eV_per_atom_of_its_element": {"Nb 4d": 0.31, "Mn 3d": 0.34, "Ru 4d": 0.28}}, "ground_state": {"method": "r²SCAN", "program": "our DFT code", "energy_above_hull_meV_per_atom": 84, "magnetic_order": "none"}, "notes_on_the_results": {"notes": ["Within 1.5 eV of the Fermi level the density of states, per eV and atom and averaged over about 0.1 eV, is highest (2.65) at +0.75 eV. Within 1.5 eV of the Fermi level it is lowest (0.30) at −0.30 eV."]}, "run_times": {"this_property": ["Our DFT code, r²SCAN single point with density of states (8 atoms, 384 k-points, 2,520-point k-mesh for the density of states): 29 s on 16 vCPUs (AMD EPYC)."]}}